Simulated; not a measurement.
{"formula": "VCrNi6", "space_group": "Pmm2", "property": "orbital make-up of the electronic states", "method": {"name": "r²SCAN, with Löwdin's projections of the states", "program": "our DFT code", "known_error": "In our tests on 61 crystals, our DFT code and VASP agreed within 0.05 eV on a centre and 1 point on a share nine times in ten, but another choice of orbitals often changes a share by 10 to 60% of itself, and typically moves a centre by 0.1 eV, or by 0.3 for an early metal's d and 0.7 for a metal's p."}, "notes": ["Our DFT code projects the states on free atoms' orbitals, made orthogonal by Löwdin's method, and our own script averages over energy, so counts and shares are approximate.", "A shell's centre is the mean energy of the middle 80% of its filled states, over all its element's atoms, and its marks are the means around their 10% and 90% points. Its count includes its share of the bonds, so a formally empty shell has one too.", "Energies are from the Fermi level, and states are counted down to −12 eV, or −17 for V 3d and Cr 3d. A shell may have gaps between its marks, so its centre is a mean and needn't be a level. Weight in a distant band can pull a mark far out, and the centre too.", "Densities of states are of both spins, and are converged to about 5%, except beside narrow peaks and in dips. Those at the Fermi level are averaged over about 0.1 eV, so beside a steep edge they take in its tail.", "The rest of the states lies in shells that aren't named, such as most elements' outer s, or in no orbital, as between the atoms. Most metals' empty p shells aren't projected on, so their neighbours' counts and shares take in part of that weight.", "The remaining notes are on the crystal's structure and ground state.", "r²SCAN puts the magnetic metals Cr, Fe and Co too low in energy beside many of their compounds, so one that has been made can seem unstable, most of all where that element is among its competing phases.", "r²SCAN can give a metal moments that are too large, or that the real one lacks, and can choose the wrong order."], "structure": {"cell": {"a": 4.059, "b": 4.95, "c": 4.333}, "sites": [["V", "1a", 0, 0, 0], ["Cr", "1d", 0.5, 0.5, 0.3151], ["Ni", "1b", 0, 0.5, 0.9897], ["Ni", "1c", 0.5, 0, 0.3268], ["Ni", "2g", 0, 0.2498, 0.4938], ["Ni", "2h", 0.5, 0.2511, 0.8205]], "relaxed_in": "r²SCAN", "starting_structure": "a guess, made by putting other elements into a structure that a learned potential had relaxed, and scaling its cell"}, "values": {"filled_shells": {"V 3d": {"electrons_per_atom": 3.9, "centre_eV": -2.6, "lower_mark_eV": -4.7, "upper_mark_eV": -0.7}, "Cr 3d": {"electrons_per_atom": 5.1, "centre_eV": -2.48, "lower_mark_eV": -4.7, "upper_mark_eV": -0.4}, "Ni 3d": {"electrons_per_atom": 8.8, "centre_eV": -2.22, "lower_mark_eV": -4.1, "upper_mark_eV": -0.7}}, "states_at_the_fermi_level_per_eV_per_atom": 0.87, "mean_states_per_eV_per_atom_in_ranges_from_the_fermi_level": {"−1.5 to 0 eV": 1.63, "−0.3 to 0 eV": 1.05, "0 to 0.3 eV": 0.81, "0 to 1.5 eV": 0.92}, "shares_at_the_fermi_level_percent": {"Ni 3d": 61, "Cr 3d": 19, "V 3d": 11, "the rest": 9}, "states_at_the_fermi_level_per_eV_per_atom_of_its_element": {"V 3d": 0.78, "Cr 3d": 1.32, "Ni 3d": 0.71}}, "ground_state": {"method": "r²SCAN", "program": "our DFT code", "energy_above_hull_meV_per_atom": 24, "magnetic_order": "antiferromagnetic"}, "notes_on_the_results": {"notes": ["Within 1.5 eV of the Fermi level the density of states, per eV and atom and averaged over about 0.1 eV, is highest (2.33) at −1.10 eV. It stays above half of that from −2.63 to −0.83 eV, which reaches beyond those 1.5 eV. Within 1.5 eV of the Fermi level it is lowest (0.82) at +0.10 eV."]}, "run_times": {"this_property": ["Our DFT code, r²SCAN single point with density of states (32 atoms, 6×6×6 k-mesh, 12×12×12 k-mesh for the density of states, spin-polarised): 19 min on 16 vCPUs (AMD EPYC)."]}}